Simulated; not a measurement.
{"property": "adsorption energy", "adsorbate": "HNEtMe", "adsorbate_name": "ethylmethylamine", "adsorbate_formula": "C3H9N", "surface": "α-quartz SiO₂(0001) with 9.7 geminal silanols per nm²", "series": ["Adsorption of the secondary amines on α-quartz SiO₂(0001) with 9.7 geminal silanols per nm², changing the alkyl groups", "Adsorption of HNEtMe on hydroxylated SiO₂, changing its form and face"], "definition": "The energy of the slab with one adsorbate, less those of the relaxed clean slab and the free adsorbate, so that a negative one means binding. It has no zero-point, thermal or spin–orbit term.", "method": "Plane-wave PAW DFT, with a dipole correction and Gaussian smearing of 0.01 eV, extrapolated to none. r²SCAN+rVV10 relaxed the slabs at a cutoff of 570 eV with the Γ point. rev-vdW-DF2, RPBE-D3, HSE06-D3 and ωB97M-V are self-consistent single points on those structures, at 510 eV (570 for ωB97M-V). D3 is the dftd3 library's, with zero damping for RPBE and Becke–Johnson damping for HSE06. The free adsorbate is in a box, at Γ, relaxed from a conformer that the learned potential OrbMol chose. The DFT code's cutoffs are the middle of a smooth edge, and its single points have its search for lower electronic states. The slab's runs have no spin, and that with the adsorbate was tested for a magnetic state.", "slab": "The slab was cut from the bulk crystal, with five planes of Si. Its lowest layers are held at the bulk's places, and their cut bonds are capped with OH. Its top was annealed with the learned potential PET-MAD-S 1.6, and r²SCAN+rVV10 then chose among several forms. Its cell has 35 Si, 84 O and 28 H, and one adsorbate on one side, which is 0.70 per nm².", "search": "The learned potential PET-MAD with D3 and another learned potential proposed poses from 240 starts and 48 further moves. DFT took a few steps in 11 trials, and went on to relax 8. The search was for the whole molecule, and didn't look for its reactions, whose products may lie much lower. Starts were put in contact, so a barrier may lie between the gas and a structure here.", "known_errors": "Against 14 measured energies of small molecules on hydroxylated silica, r²SCAN+rVV10 failed our check. It missed them by 0.51 eV on average (95% of their mean), mostly binding too strongly, and changes between like cases by 0.30 eV (326%). The other methods' errors in the energies were 83% in rev-vdW-DF2, 78% in RPBE-D3, 101% in HSE06-D3 and 93% in ωB97M-V. All but one of those cases set a powder against the best site of a small patch of glass, which has deep hollows and strained Si. They leave out additions across a Si–O bond, by a rule made after the first results. On quartz, the one crystal, r²SCAN+rVV10's error was 5%. In 76 adsorptions of molecules on silicon and, less often, its oxide and nitride, mostly weak ones, the mean differences from our values corrected to CCSD(T) were 8% (0.05 eV) for r²SCAN+rVV10, 10% for rev-vdW-DF2, 12% for ωB97M-V, 15% for RPBE-D3 and 17% for HSE06-D3. In 70 random cases, two searches that were at least as thorough as this one differed by over 0.05 eV in five (by up to 1.2 eV, or about 50%), and in a sixth only one of them found a minimum with the molecule whole. So a lower structure is missed in a few per cent or more. In 25 cases, 1.3 to 2 times the area moved the energy by 0.02 eV on average (1%), and 0.19 at most. In 27 cases on nine crystalline faces, a slab half as thick again moved it by 0.01 eV on average (1%) and 0.08 at most, but on rutile TiO₂(110) the thickness moved it by up to 0.3 eV (12%).", "adsorption_energy_eV": {"r²SCAN+rVV10": -0.79, "rev-vdW-DF2": -0.76, "RPBE-D3": -0.71, "HSE06-D3": -0.76, "ωB97M-V": -0.69}, "agreement": "The 5 functionals agree on the sign. They span 0.10 eV, or 13% of r²SCAN+rVV10's value.", "lower_product_from_another_start": {"about": "So in r²SCAN+rVV10 the whole adsorbate is at best metastable. The barrier to this wasn't calculated and may be high, and other products may lie lower.", "binding": "It has become C3H10N (with H from the slab, with no bond to the surface). Within the slab 1 O–H bond opened.", "energy_from_the_same_zero_eV": {"r²SCAN+rVV10": -0.93, "rev-vdW-DF2": -0.92, "RPBE-D3": -0.84, "HSE06-D3": -0.9, "ωB97M-V": -0.76}}, "log10_of_the_desorption_rate_per_s": {"about": "Only an estimate, which takes the binding energy for the barrier. Its prefactor of 1e16 per second is assumed, and could be off by two or three powers of ten. Each 0.1 eV of error in the energy is about another, and r²SCAN+rVV10 mostly binds too strongly, so the true rate is probably higher, and may lie outside the range. A reaction may come first.", "150 °C": {"r²SCAN+rVV10": 7, "range_over_the_functionals": [7, 8]}, "300 °C": {"r²SCAN+rVV10": 9, "range_over_the_functionals": [9, 10]}}, "in_r²SCAN+rVV10": {"geometry": {"about": "A bond here is a distance within 0.4 Å of the sum of two covalent radii, or 0.3 Å with H.", "binding": "No atom of it is within bonding distance of the surface. It accepts 1 hydrogen bond.", "hydrogen_bonds_ang": [{"surface O–H···N": 1.49}], "height_of_its_lowest_N_over_the_outermost_O_ang": 2.37, "its_most_changed_bonds_free_and_adsorbed_ang": {"C–N": [[1.455, 1.474], [1.452, 1.466]]}, "largest_move_in_the_slab_but_for_H_ang": {"O": 0.26}, "shortest_distance_to_its_periodic_images_ang": 7.47}, "parts_of_the_energy_eV": {"straining_the_slab": 0.54, "straining_the_adsorbate": 0.04, "joining_the_two_in_those_shapes": -1.37}, "rVV10's_term_within_the_whole_eV": -0.25, "bader_charges_e": {"net_on_the_adsorbate's_atoms": 0.13, "at_its_closest_bonds_before_and_after": {"surface H (which had bonds to 1 O)": [0.64, 0.63], "adsorbate N (which had bonds to 2 C and 1 H)": [-1.03, -1.05]}}, "dipole_of_the_free_adsorbate_debye": 0.9, "shift_of_the_vacuum_level_on_adsorption_eV": -0.81, "structure": {"about": "In Å, from the slab's nearest atom, with z along the outward normal.", "cell_ang": [[12.878, 0.0, 0.0], [-6.439, 11.153, 0.0], [0.0, 0.0, 30.0]], "adsorbate": ["C -1.51 1.93 1.37", "C -1.75 0.47 1.69", "N -0.58 -0.35 1.32", "C -0.85 -1.79 1.38", "H -2.37 2.53 1.67", "H -1.36 2.07 0.30", "H -0.63 2.32 1.89", "H -1.99 0.33 2.75", "H -2.60 0.09 1.11", "H 0.18 -0.13 1.96", "H -1.61 -2.03 0.63", "H 0.06 -2.34 1.14", "H -1.22 -2.11 2.36"], "nearest_atoms_of_the_slab": ["H 0.00 0.00 0.00", "O -2.85 -0.48 -1.23", "H -3.27 -1.36 -1.16", "H 0.78 1.87 -1.05", "O 0.52 0.29 -0.89", "O -3.43 -3.13 -0.94", "H 1.55 -2.89 -1.07", "O -2.15 1.68 -2.42", "H -1.55 4.73 -0.95", "O 1.93 -1.99 -1.13", "O 1.10 2.80 -1.19", "O -4.32 1.78 -0.95", "O -0.60 4.92 -0.92", "O -1.22 -3.04 -2.40", "H -3.95 3.49 -1.06", "Si -3.43 0.82 -1.96", "H 0.26 -4.83 -0.98", "O 1.21 -4.64 -0.94", "Si -2.46 -3.97 -1.95", "Si 0.33 4.01 -1.93", "H -4.39 -3.35 -0.98", "O -3.55 4.37 -1.20", "Si 1.27 -0.72 -1.89", "H -5.27 1.59 -0.94", "O -1.71 -5.22 -1.24", "O -0.60 3.61 -3.19"]}}, "orbital_levels_from_the_vacuum_eV": {"about": "A thin slab's edges differ from a thick crystal's, and may be those of either face. An empty level within 1.2 eV of the vacuum is left out.", "r²SCAN+rVV10": {"clean_slab_over_the_whole_zone": {"highest_filled": -8.37, "lowest_empty": -1.91}, "free_adsorbate": {"highest_filled": -5.27}, "with_the_adsorbate_on_the_mesh": {"highest_filled": -6.51, "shares_of_those_on_the_adsorbate": [0.71]}}, "HSE06": {"clean_slab_over_the_whole_zone": {"highest_filled": -9.29, "lowest_empty": -1.64}, "free_adsorbate": {"highest_filled": -6.05}, "with_the_adsorbate_on_the_mesh": {"highest_filled": -7.25, "shares_of_those_on_the_adsorbate": [0.72]}}}, "runs_below": "They are those on the slab with its adsorbate, and any that ran out of memory. The references' had like inputs, and are left out with their warnings. The first steps were stopped after six on purpose, which the DFT code can call a failure.", "run_times": ["relaxations with a learned potential, and not DFT (160 atoms): 36 s on one shared H100.", "search for poses with the learned potential PET-MAD-S 1.6.0 and D3 (160 atoms): 2,389 s on 16 vCPUs (AMD EPYC).", "r²SCAN+rVV10 first steps from several poses in the DFT code, 4 runs (160 atoms): 117 to 319 s each on 8 vCPUs (AMD EPYC).", "r²SCAN+rVV10 relaxation, 8 runs (160 atoms): 44 to 686 s each on 8 vCPUs (AMD EPYC, Intel Xeon).", "r²SCAN+rVV10 single point, 2 runs (160 atoms): 204 to 280 s each on 8 vCPUs (AMD EPYC, Intel Xeon).", "rev-vdW-DF2 and RPBE single points, 2 runs (160 atoms): 57 to 92 s each on 8 vCPUs (Intel Xeon).", "HSE06 single point, 2 runs (160 atoms): 359 to 981 s each on 8 vCPUs (AMD EPYC, Intel Xeon).", "run in the DFT code that needed more memory, 2 runs: 387 to 1,051 s each on 8 vCPUs (AMD EPYC, Intel Xeon).", "ωB97M-V single point, 2 runs (160 atoms): 634 to 691 s each on 16 vCPUs (Intel Xeon)."]}